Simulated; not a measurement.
{"film": "amorphous Zr₂Al₂O₇", "guest": "W", "method": "Plane-wave PAW DFT in our DFT code, at Γ, in fixed periodic cells with one added atom of the guest. Many starts were proposed by a learned potential, and r²SCAN found every structure here, with a cutoff of 330 eV, coarse grids and a held total spin. Energies are single points at those structures, with a free spin and the program's search for lower electronic states, in r²SCAN, r²SCAN+rVV10 and PBEsol at 570 eV, and in HSE06 and DD-PBE0 at 510 eV. (The cutoffs are smooth, and the program's warnings quote their upper ends, 10% higher.) Another method may prefer another site, spin or path than r²SCAN's. DD-PBE0 is PBE0 with 1/ε∞ of exact exchange, here 0.26. A full shell with a wide gap was tested for a magnetic state only in r²SCAN. There is no spin–orbit coupling, and no thermal or zero-point term. A cell's highest filled and lowest empty Kohn–Sham levels are given where they lie at the guest, shifted for its images, which can put them outside the gap.", "cells": "The film is modelled by 6 periodic cells, with no surface, which were chosen from 8 for a low energy and a wide gap. First the learned potential PET-MAD-S 1.6 quenched them from the melt at a median rate of about 60 K/ps, with springs to keep hot anions from pairing. r²SCAN, in an earlier build of our DFT code, then aged each by keeping whichever of over 100 local disturbances lowered it, and r²SCAN+rVV10 relaxed it to zero stress. This record uses 2 of them.", "check_against_measurements": "We found no measured energy of solution or charge level to check these against. Ten ions' bonds in silica, two silicate glasses and As₂Se₃ were a mean of 3.7% from those in X-ray absorption, and mostly too long, which missed our mark of 3%. The measured ions have compensating charges nearby, which these lack, and six are in a glass of another composition.", "known_errors": "Cells scatter by a median 0.14 eV, and in 10 trials another seed's first search moved the stablest energy by a mean of 0.15 eV (each about 6% of a typical one), and at worst by 0.65 eV. In cells four times as large, 9 energies at charge +1 moved by a mean of 0.02 eV (about 1%), 16 at +2 by 0.10 eV (2%), and 10 at higher charges by 0.25 eV (5%), and at worst by 0.53 eV. About a tenth of charged sites have a potential that is centred away from the guest, and can be further off. VASP's r²SCAN, at the same structures, differed from 21 energies of solution by a mean of 0.04 eV (1.5%). A search twice as hard found a site over 0.1 eV lower for 16 of 81 charges, and ended that much higher for 3. Real films have rarer and deeper sites, and other defects, than a few small cells do, and their density may differ.", "film_alone": {"atoms_in_a_cell": {"Al": 20, "O": 70, "Zr": 20}, "density_g_per_cm3": 4.74, "r²SCAN_permittivity_at_Γ_as_a_median_of_three_cells": {"static": 15.85, "optical": 3.91}, "gap_at_Γ_eV": {"r²SCAN": 4.27, "r²SCAN+rVV10": 4.26, "PBEsol": 3.74, "HSE06": 5.4, "DD-PBE0": 6.26}}, "definitions": "An energy of solution is that of moving one atom from its own crystal (bcc W, relaxed in each semilocal method on a dense mesh), or from the vacuum, to the lowest site found in a cell. Any electrons go to or from the middle of that method's gap. A real contact sets another Fermi level, and each eV higher adds the charge × 1 eV, so a negative energy needn't mean that the metal dissolves. A charge is the whole cell's, and needn't be the guest's oxidation state. Its images are corrected by Kumagai and Oba's scheme. Charges from 0 to +6 were tried. A learned potential relaxed over 100 starts in a cell, in its voids and its bonds, and at each charge r²SCAN relaxed the lowest few and some others. In cell 1 r²SCAN also started from low sites found there for Mo, Ir and Ge. In cell 2 r²SCAN also started from low sites found there for Zn, Sn and Mo. The guest replaces no atom, so a slow reaction with the film could end lower. A charge has values only if r²SCAN leaves no loose electron, hole or spin in the film in at least half of the cells, though the film's own bonds may take up or give a pair of electrons. A level under 0 or over the gap lies in a band. Two of the film's atoms count as bonded up to 0.33 Å over their covalent radii's sum, unless both are Si, Ge, B or P and they share two or more N, O or C neighbours. A bond is listed as broken or made only if their distance also changes by over 0.5 Å, and a metal's contacts with metals, Si or Ge aren't listed.", "stablest_charge_at_mid-gap": {"r²SCAN": "+4", "r²SCAN+rVV10": "+4", "PBEsol": "+5", "HSE06": "+5", "DD-PBE0": "+5"}, "its_mean_energy_of_solution_eV": {"from_its_crystal": {"r²SCAN": 1.37, "r²SCAN+rVV10": 1.22}, "from_the_free_atom": {"r²SCAN": -6.56, "r²SCAN+rVV10": -7.13, "PBEsol": -7.92, "HSE06": -7.22, "DD-PBE0": -7.33}}, "references'_moments_μB": {"the_free_atom": 6.0}, "mean_charge_levels_over_the_valence_edge_eV": {"r²SCAN": {"+6/+5": 1.7, "+5/+4": 2.07, "+4/+3": 2.52, "+3/+1": 2.9, "+1/0": 3.29}, "r²SCAN+rVV10": {"+6/+5": 1.7, "+5/+4": 2.06, "+4/+3": 2.5, "+3/+1": 2.88, "+1/0": 3.28}, "PBEsol": {"+6/+5": 1.66, "+5/+4": 1.94, "+4/+3": 2.33, "+3/+2": 2.52, "+2/+1": 2.67, "+1/0": 2.78}, "HSE06": {"+6/+5": 2.28, "+5/+4": 2.74, "+4/+3": 3.43, "+3/+2": 3.73, "+2/+1": 3.78, "+1/0": 4.14}, "DD-PBE0": {"+6/+5": 2.71, "+5/+4": 3.18, "+4/+3": 3.9, "+3/+2": 4.21, "+2/+1": 4.23, "+1/0": 4.63}}, "methods_agree_on": {"the_stablest_charge": false, "the_sign_from_its_crystal": true, "the_sign_from_the_free_atom": true}, "by_charge": {"0": {"mean_from_its_crystal_eV": {"r²SCAN": 4.42, "r²SCAN+rVV10": 4.25, "PBEsol": 4.12}, "mean_from_the_free_atom_eV": {"r²SCAN": -3.5, "r²SCAN+rVV10": -4.1, "PBEsol": -5.03, "HSE06": -2.88, "DD-PBE0": -2.85}, "r²SCAN_lowest_sites": {"cell 1": {"from_its_crystal_eV": 4.37, "film's_bonds_changed": {"broken": {"Al–O": 1, "Zr–O": 3}, "made": {"Al–O": 1, "Zr–O": 4}}, "neighbours_Å": "O 2.00, O 2.08, O 2.15, O 2.15, O 2.18, O 2.19, Zr 2.65", "guest's_Bader_charge_e": 1.46, "cell's_moment_μB": 0.0, "guest's_Hirshfeld_moment_μB": 0.7, "highest_filled_level": {"over_the_film's_valence_edge_eV": 3.01, "share_on_the_guest": 0.45}}, "cell 2": {"film's_bonds_changed": {"broken": {"Al–O": 1, "Zr–O": 3}, "made": {"Al–O": 3, "Zr–O": 1}}, "guest's_Bader_charge_e": 1.16, "cell's_moment_μB": 0, "highest_filled_level": {"over_the_film's_valence_edge_eV": 2.76, "share_on_the_guest": 0.35}}}}, "+1": {"mean_from_its_crystal_eV": {"r²SCAN": 3.27, "r²SCAN+rVV10": 3.1, "PBEsol": 3.21}, "mean_from_the_free_atom_eV": {"r²SCAN": -4.65, "r²SCAN+rVV10": -5.26, "PBEsol": -5.94, "HSE06": -4.32, "DD-PBE0": -4.34}, "r²SCAN_lowest_sites": {"cell 1": {"from_its_crystal_eV": 3.21, "charge_correction_in_that_eV": 0.1, "film's_bonds_changed": {"broken": {"Zr–O": 3}, "made": {"Al–O": 1, "Zr–O": 2}}, "neighbours_Å": "O 2.00, O 2.06, O 2.13, O 2.15, O 2.20, O 2.20, Zr 2.60", "guest's_Bader_charge_e": 1.49, "cell's_moment_μB": 1.0, "guest's_Hirshfeld_moment_μB": 0.71, "highest_filled_level": {"over_the_film's_valence_edge_eV": 2.65, "share_on_the_guest": 0.45}, "lowest_empty_level": {"over_the_film's_valence_edge_eV": 3.74, "share_on_the_guest": 0.24}}, "cell 2": {"charge_correction_in_that_eV": 0.08, "film's_bonds_changed": {"broken": {"Al–O": 3, "Zr–O": 11}, "made": {"Al–O": 6, "Zr–O": 8}}, "neighbours_Å": "O 1.99, O 2.01, O 2.12, O 2.14, O 2.19", "guest's_Bader_charge_e": 1.58, "cell's_moment_μB": 1.0, "guest's_Hirshfeld_moment_μB": 1.49, "highest_filled_level": {"over_the_film's_valence_edge_eV": 2.64, "share_on_the_guest": 0.65}}}}, "+3": {"mean_from_its_crystal_eV": {"r²SCAN": 1.75, "r²SCAN+rVV10": 1.59, "PBEsol": 1.76}, "mean_from_the_free_atom_eV": {"r²SCAN": -6.18, "r²SCAN+rVV10": -6.77, "PBEsol": -7.38, "HSE06": -6.44, "DD-PBE0": -6.52}, "r²SCAN_lowest_sites": {"cell 1": {"from_its_crystal_eV": 2.34, "charge_correction_in_that_eV": 0.93, "film's_bonds_changed": {"broken": {"Zr–O": 4}, "made": {"Al–O": 1, "Zr–O": 2}}, "guest's_Bader_charge_e": 2.05, "cell's_moment_μB": 1.0, "guest's_Hirshfeld_moment_μB": 0.63, "highest_filled_level": {"over_the_film's_valence_edge_eV": 1.51, "share_on_the_guest": 0.51}, "lowest_empty_level": {"over_the_film's_valence_edge_eV": 2.59, "share_on_the_guest": 0.41}}, "cell 2": {"charge_correction_in_that_eV": 0.55, "film's_bonds_changed": {"broken": {"Al–O": 4, "Zr–O": 9}, "made": {"Al–O": 6, "Zr–O": 8}}, "neighbours_Å": "O 2.02, O 2.04, O 2.13, O 2.15, O 2.15, O 2.22", "guest's_Bader_charge_e": 2.04, "cell's_moment_μB": 3.0, "guest's_Hirshfeld_moment_μB": 2.1, "highest_filled_level": {"over_the_film's_valence_edge_eV": 2.31, "share_on_the_guest": 0.61}}}}, "+4": {"mean_from_its_crystal_eV": {"r²SCAN": 1.37, "r²SCAN+rVV10": 1.22, "PBEsol": 1.3}, "mean_from_the_free_atom_eV": {"r²SCAN": -6.56, "r²SCAN+rVV10": -7.13, "PBEsol": -7.84, "HSE06": -7.18, "DD-PBE0": -7.28}, "r²SCAN_lowest_sites": {"cell 1": {"from_its_crystal_eV": 2.0, "charge_correction_in_that_eV": 1.26, "film's_bonds_changed": {"broken": {"Al–O": 10, "Zr–O": 20}, "made": {"Al–O": 14, "Zr–O": 22}}, "guest's_Bader_charge_e": 2.4, "cell's_moment_μB": 2.0, "guest's_Hirshfeld_moment_μB": 1.34, "highest_filled_level": {"over_the_film's_valence_edge_eV": 2.05, "share_on_the_guest": 0.51}, "lowest_empty_level": {"over_the_film's_valence_edge_eV": 3.05, "share_on_the_guest": 0.49}, "atoms_within_3.6_Å_of_the_guest_xyz": "O 1.03 1.54 0.16; O -1.03 -0.08 1.62; O -1.39 -0.99 -0.98; O 1.11 -1.57 -0.45; O 0.52 0.54 -2.21; O -1.47 1.90 -0.84; Al 0.20 2.28 -1.61; Zr -0.42 -2.84 -1.17; Zr -2.76 0.67 -1.78; Zr 3.13 -1.66 0.10; Zr -0.26 -0.41 3.53"}, "cell 2": {"charge_correction_in_that_eV": 1.21, "film's_bonds_changed": {"broken": {"Al–O": 4, "Zr–O": 10}, "made": {"Al–O": 5, "Zr–O": 8}}, "neighbours_Å": "O 1.93, O 1.96, O 2.02, O 2.11, O 2.14, O 2.15", "guest's_Bader_charge_e": 2.45, "cell's_moment_μB": 2.0, "guest's_Hirshfeld_moment_μB": 1.47, "highest_filled_level": {"over_the_film's_valence_edge_eV": 1.73, "share_on_the_guest": 0.6}, "lowest_empty_level": {"over_the_film's_valence_edge_eV": 2.81, "share_on_the_guest": 0.52}}}}, "+5": {"mean_from_its_crystal_eV": {"r²SCAN+rVV10": 1.28}, "mean_from_the_free_atom_eV": {"r²SCAN": -6.49, "r²SCAN+rVV10": -7.07, "PBEsol": -7.92, "HSE06": -7.22, "DD-PBE0": -7.33}, "r²SCAN_lowest_sites": {"cell 1": {"from_its_crystal_eV": 1.88, "charge_correction_in_that_eV": 2.15, "film's_bonds_changed": {"broken": {"Al–O": 10, "Zr–O": 20}, "made": {"Al–O": 14, "Zr–O": 22}}, "guest's_Bader_charge_e": 2.75, "cell's_moment_μB": 1.0, "guest's_Hirshfeld_moment_μB": 0.69, "highest_filled_level": {"over_the_film's_valence_edge_eV": 1.13, "share_on_the_guest": 0.55}, "lowest_empty_level": {"over_the_film's_valence_edge_eV": 2.48, "share_on_the_guest": 0.47}}, "cell 2": {"charge_correction_in_that_eV": 2.1, "film's_bonds_changed": {"broken": {"Al–O": 5, "Zr–O": 10}, "made": {"Al–O": 5, "Zr–O": 8}}, "neighbours_Å": "O 1.87, O 1.91, O 1.91, O 2.05, O 2.06, O 2.14", "guest's_Bader_charge_e": 2.83, "cell's_moment_μB": 1.0, "guest's_Hirshfeld_moment_μB": 0.75, "highest_filled_level": {"over_the_film's_valence_edge_eV": 0.58, "share_on_the_guest": 0.59}, "lowest_empty_level": {"over_the_film's_valence_edge_eV": 2.03, "share_on_the_guest": 0.57}, "atoms_within_3.6_Å_of_the_guest_xyz": "O 1.04 1.08 -1.11; O -1.40 1.24 0.38; O -0.59 -1.51 1.01; O -1.34 -0.18 -1.55; O 1.14 0.26 1.70; O 1.74 -1.21 -0.31; Al -2.64 1.03 -1.10; Zr 0.81 -3.00 0.46; Zr 2.88 0.05 -1.85; Zr -1.66 1.91 2.33; Al -1.18 -0.80 -3.20; Zr 0.41 -1.24 3.25; Al 1.46 2.70 -1.81; Zr 3.24 -0.80 1.26"}}}, "+6": {"mean_from_its_crystal_eV": {"r²SCAN": 1.87, "r²SCAN+rVV10": 1.71, "PBEsol": 1.44}, "mean_from_the_free_atom_eV": {"r²SCAN": -6.05, "r²SCAN+rVV10": -6.64, "PBEsol": -7.71, "HSE06": -6.8, "DD-PBE0": -6.9}, "r²SCAN_lowest_sites": {"cell 1": {"from_its_crystal_eV": 2.61, "charge_correction_in_that_eV": 3.25, "film's_bonds_changed": {"broken": {"Al–O": 10, "Zr–O": 20}, "made": {"Al–O": 13, "Zr–O": 22}}, "neighbours_Å": "O 1.79, O 1.80, O 1.84, O 1.88, O 2.18, O 2.26", "guest's_Bader_charge_e": 3.11, "cell's_moment_μB": 0, "lowest_empty_level": {"over_the_film's_valence_edge_eV": 1.65, "share_on_the_guest": 0.54}, "atoms_within_3.6_Å_of_the_guest_xyz": "O 1.11 -1.40 -0.11; O 1.09 1.39 0.31; O -0.89 -0.14 1.61; O -1.34 -0.99 -0.88; O 0.53 0.48 -2.06; O -1.32 1.69 -0.72; Al 0.24 2.26 -1.59; Zr -0.43 -2.96 -1.09; Zr -2.77 0.65 -1.73; O -3.55 0.08 0.23; Al 0.05 -0.48 -3.56"}, "cell 2": {"charge_correction_in_that_eV": 2.98, "film's_bonds_changed": {"broken": {"Al–O": 3, "Zr–O": 4}, "made": {"Al–O": 4, "Zr–O": 5}}, "neighbours_Å": "O 1.77, O 1.83, O 1.89, O 1.98, O 2.00, O 2.19", "guest's_Bader_charge_e": 3.12, "cell's_moment_μB": 0, "lowest_empty_level": {"over_the_film's_valence_edge_eV": 2.11, "share_on_the_guest": 0.51}}}}}, "doubts": ["Some of these results are doubtful; see the notes after them."], "notes_on_the_results": {"doubts": ["At charge 0 in cell 1, the state in r²SCAN, r²SCAN+rVV10, PBEsol, HSE06 and DD-PBE0 has a moment of about 0 μB, but the structure was found with 2.", "At charge 0 in cell 2, the program questions the state or energy in HSE06 (unconfirmed_nonmagnetic_state).", "At charge +1 in cell 2, in r²SCAN, r²SCAN+rVV10, PBEsol, HSE06 and DD-PBE0, an electron lies in the film, away from the guest."]}, "run_times": ["the guest's starting places, by geometry alone, 2 runs: 6 to 7 s each on 4 vCPUs (AMD EPYC 9755).", "relaxations with a learned potential, and not DFT, 28 runs (111 atoms): 4 to 33 s each on one shared H100.", "relaxations at each charge, in r²SCAN at the searches' cutoff, in our DFT code, 2 runs (111 atoms): 286 to 369 s each on one H100.", "relaxations at each charge, in r²SCAN at the searches' cutoff, in our DFT code, 17 runs (111 atoms): 296 to 3,161 s each on 4 vCPUs (AMD EPYC 9755).", "relaxations of the film with the guest taken out, in r²SCAN at the searches' cutoff, in our DFT code, 8 runs (110 atoms): 167 to 1,141 s each on 4 vCPUs (AMD EPYC 9755).", "single points in r²SCAN, with the search for lower states, in our DFT code, 9 runs (110 atoms): 72 to 462 s each on 8 vCPUs (AMD EPYC 9755).", "single points in r²SCAN, then r²SCAN+rVV10, then PBEsol, with the search for lower states, in our DFT code, 16 runs (110 to 111 atoms): 90 to 619 s each on 8 vCPUs (AMD EPYC, AMD EPYC 9755).", "single points in HSE06, then DD-PBE0, with the search for lower states, in our DFT code, 2 runs (110 atoms): 14 to 20 s each on one H200.", "single points in HSE06, then DD-PBE0, with the search for lower states, in our DFT code, 14 runs (111 atoms): 18 to 72 s each on one H100.", "the free atom in r²SCAN, in our DFT code (1 atoms): 44 s on 8 vCPUs (AMD EPYC).", "the free atom in r²SCAN+rVV10, in our DFT code (1 atoms): 45 s on 8 vCPUs (AMD EPYC).", "the free atom in PBEsol, in our DFT code (1 atoms): 18 s on 8 vCPUs (AMD EPYC).", "the free atom in HSE06, in our DFT code (1 atoms): 46 s on 8 vCPUs (AMD EPYC).", "the free atom in DD-PBE0, in our DFT code (1 atoms): 68 s on 8 vCPUs (AMD EPYC 9755).", "the guest's own crystal, relaxed in r²SCAN, in our DFT code (1 atoms): 10 s on 8 vCPUs (AMD EPYC).", "the guest's own crystal, relaxed in r²SCAN+rVV10, in our DFT code (1 atoms): 9 s on 8 vCPUs (AMD EPYC).", "the guest's own crystal, relaxed in PBEsol, in our DFT code (1 atoms): 8 s on 8 vCPUs (AMD EPYC)."]}